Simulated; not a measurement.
{"formula": "Sr3P3O10Cl", "space_group": "Pnma", "property": "band gap", "method": {"name": "HSE06, without phonons or spin–orbit coupling, but for the values that name the coupling", "program": "dft"}, "values": {"band_gap_eV": 7.04, "gap_type": "direct", "valence_top_at": "Γ", "conduction_bottom_at": "Γ", "least_direct_gap_eV": 7.04, "band_gap_with_spin_orbit_eV": 7.04}, "structure": {"cell": {"a": 10.613, "b": 10.75, "c": 8.77}, "sites": [["Sr", "4c", 0.236, 0.25, 0.1175], ["Sr", "8d", 0.0031, 0.0331, 0.7652], ["P", "4c", 0.239, 0.25, 0.6884], ["P", "8d", 0.2257, 0.0261, 0.4719], ["O", "4c", 0.1605, 0.25, 0.8304], ["O", "4c", 0.3791, 0.25, 0.7006], ["O", "8d", 0.1276, 0.5719, 0.5112], ["O", "8d", 0.14, 0.0119, 0.007], ["O", "8d", 0.1863, 0.1357, 0.5928], ["O", "8d", 0.2076, 0.0751, 0.3124], ["Cl", "4c", 0.4666, 0.25, 0.3157]], "relaxed_in": "r²SCAN", "starting_structure": "a measured one from the Crystallography Open Database"}, "ground_state": {"method": "r²SCAN", "program": "dft", "energy_above_hull_meV_per_atom": 1, "band_gap_eV": 6.1, "magnetic_order": "none"}, "notes_on_the_results": {"notes": ["Spin–orbit coupling doesn't change the gap in r²SCAN on this structure, and so is taken not to change HSE06's."], "on_the_method": {"known_error": "In our tests on 19 crystals other than halides to which it gave over 6 eV, HSE06 missed the measured gap, mostly an edge of absorption, by 0.65 eV on average, and was usually too narrow."}}, "run_times": {"this_property": ["HSE06 single point with band energies (68 atoms, 4 k-points, bands at 4 k-points): 39 s on 32 vCPUs (AMD EPYC).", "r²SCAN+SOC single point with band energies (68 atoms, 3×3×3 k-mesh, with a search for the band edges over many further k-points): 98 s on 16 vCPUs (AMD EPYC).", "Together these used 47 vCPU-minutes.", "Of these, the runs added for a study of the band edges with spin–orbit coupling (methods run: r²SCAN+SOC) used 26 vCPU-minutes.", "A calculation may also rest on runs that weren't added for it."]}}